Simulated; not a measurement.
{"formula": "Sm6Co2In", "space_group": "Immm", "property": "magnetic moments under pressure", "method": {"name": "r²SCAN, from cells of slightly less and more volume with the shape and atoms relaxed, at 0 K", "program": "our DFT code", "known_error": "In our tests of r²SCAN on three strongly magnetic metals, the net moment's fall with pressure was within 12% of the measured one in two of them, but three times too small in YFe₂, and in 29 crystals whose d ln m/d ln V was 1 or more, another meta-GGA found no magnetic order in half, and typically differed by a factor of two in the rest; none of those tests used our PAW files with 4f in the core."}, "notes": ["The remaining notes are on the crystal's structure and ground state.", "Sm is calculated as trivalent, with its 4f electrons held in the core, so their moment and levels are left out. Its PAW file is pslibrary's, regenerated with an added f projector that was set by agreement with VASP.", "r²SCAN puts the magnetic metals Cr, Fe and Co too low in energy beside many of their compounds, so one that has been made can seem unstable, most of all where that element is among its competing phases.", "r²SCAN can give a metal moments that are too large, or that the real one lacks, and can choose the wrong order."], "values": {"log_moment_slope_with_log_volume": 4.24, "hydrostatic_bulk_modulus_GPa": 47.6}, "structure": {"cell": {"a": 9.471, "b": 9.994, "c": 10.209}, "sites": [["Sm", "8l", 0, 0.2982, 0.2358], ["Sm", "8m", 0.1857, 0, 0.1742], ["Sm", "8n", 0.2854, 0.3179, 0], ["Co", "4g", 0, 0.1646, 0], ["Co", "4i", 0, 0, 0.3914], ["In", "2b", 0, 0.5, 0.5], ["In", "2d", 0.5, 0, 0.5]], "relaxed_in": "r²SCAN", "starting_structure": "a calculated one from the Materials Project"}, "ground_state": {"method": "r²SCAN", "program": "our DFT code", "energy_above_hull_meV_per_atom": 21, "magnetic_order_without_4f_moments": "antiferromagnetic"}, "notes_on_the_results": {"notes": ["With 2% less and more volume (steps of 0.02 in ln V), and the shape and atoms relaxed, in the same magnetic order, the pressure changes by +0.99 and −0.92 GPa, which is a bulk modulus of 47.6 GPa. Each 1% of volume changes a by 0.27%, b by 0.33% and c by 0.40%.", "The integral of the spin density's size, which is 0.52 μB per atom, changes by −8.75% when squeezed and by +8.20% when stretched, so d ln m/d ln V is 4.24."]}, "run_times": {"this_property": ["Our DFT code, r²SCAN relaxation in a fixed cell, 6 runs (36 atoms, 96 k-points, spin-polarised): from 2.4 min (3 steps) to 7.4 min (4 steps) on 16 vCPUs, summing to 28 min."]}}